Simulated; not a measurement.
{"material": "Fe(110) on Mo-ended Mo₃Si(001) (A15 structure)", "family": "metal films on silicides and a germanide", "design": {"metal": "Fe(110)", "substrate": "Mo3Si(001):Mo"}, "interface": "Fe(110) on Mo-ended Mo₃Si(001) (A15 structure)", "metal_structure": "bcc", "model": "A clean film on a clean face, at 0 K. It is strained to a common cell with at least six of its atoms to a layer, and never to a smaller one or a multiple of that, even where the two lattices match, so it usually meets the face at many different sites. The work of adhesion is the work to part them, or twice the metal's surface energy if that is less. The contact angle follows from it by the Young–Dupré equation.", "method": "r²SCAN+rVV10 with PAW at 450 eV, in the DFT code. The learned potential PET-MAD searched for the face's reconstruction and the film's placing, and DFT relaxed the lowest that it found, with the ceramic's lower half held and the film's outer layers rigid. There is no dipole correction. Each material's crystal and surface energy, and an insulator's band edges, were calculated once beforehand, and aren't among this design's timed runs.", "check_against_measurements": {"summary": "No measurement of wetting was found for these crystals, so the values are unchecked. On insulating oxides and halides, the same method's changes were 0.73 J/m² off, against 0.84 for predicting none.", "properties": {}}, "warnings": ["This face's ending names its highest atoms, or an ionic crystal's highest cation, which needn't make up its whole outer plane.", "PET-MAD has no spin and distorts iron films, so this placing is little better than random. A defect left in the film can lower the work by about 0.25 J/m².", "The pair was screened for reactions by a potential with no spin, which can miss this metal's."], "caution": "Some of these results are doubtful; see the notes after them.", "work_of_adhesion_J_per_m2": 3.82, "work_to_part_J_per_m2": 3.82, "work_to_part_before_sides_relax_J_per_m2": 7.38, "work_to_part_by_PET_MAD_J_per_m2": 6.25, "given_back_as_sides_relax_J_per_m2": {"film": 2.01, "ceramic": 1.54}, "contact_angle_degrees": 70, "metal_surface_energy_J_per_m2": 2.84, "ceramic_surface_energy_mean_of_both_faces_J_per_m2": 3.13, "first_layer_above_highest_ceramic_atom_angstrom": -0.11, "first_layer_to_nearest_ceramic_atom": {"Fe–Mo": {"least_angstrom": 2.19, "mean_angstrom": 2.59, "film_atoms": 12, "film_atoms_near_the_least": 4, "near_means_within_angstrom": 0.35}, "Fe–Si": {"least_angstrom": 2.27, "mean_angstrom": 3.18, "film_atoms": 12, "film_atoms_near_the_least": 7, "near_means_within_angstrom": 0.35}}, "in_the_top_angstrom_of_a_cell_of_the_bare_face": "1 Mo and 1 Si", "area_angstrom2": 71.3, "film_principal_strains": [0.0456, -0.0142], "angle_as_laid_between_film_shortest_in_plane_bond_and_face_shortest_repeat_degrees": 0.0, "k_mesh": [5, 2, 1], "crystals": ["Mo₃Si is indexed in Pm-3n, with a = 4.874 Å, as DFT relaxed it. It started from the Crystallography Open Database's entry 1539541, which PET-MAD relaxed first."], "structure_relaxed_by_PET_MAD": {"cell_angstrom": [[4.874, 0.0, 0.0], [0.0, 14.622, 0.0], [0.0, 0.0, 26.157]], "elements": ["Mo", "Mo", "Mo", "Mo", "Mo", "Mo", "Si", "Si", "Si", "Mo", "Mo", "Mo", "Mo", "Mo", "Mo", "Mo", "Mo", "Mo", "Si", "Si", "Si", "Mo", "Mo", "Mo", "Mo", "Mo", "Mo", "Mo", "Mo", "Mo", "Si", "Si", "Si", "Mo", "Mo", "Mo", "Mo", "Mo", "Mo", "Mo", "Mo", "Mo", "Si", "Si", "Si", "Mo", "Mo", "Mo", "Fe", "Fe", "Fe", "Fe", "Fe", "Fe", "Fe", "Fe", "Fe", "Fe", "Fe", "Fe", "Fe", "Fe", "Fe", "Fe", "Fe", "Fe", "Fe", "Fe", "Fe", "Fe", "Fe", "Fe", "Fe", "Fe", "Fe", "Fe", "Fe", "Fe", "Fe", "Fe", "Fe", "Fe", "Fe", "Fe", "Fe", "Fe", "Fe", "Fe", "Fe", "Fe", "Fe", "Fe", "Fe", "Fe", "Fe", "Fe"], "positions_angstrom": [[1.236, 14.621, 5.65], [1.236, 4.873, 5.65], [1.236, 9.747, 5.65], [3.637, 0.001, 5.65], [3.637, 4.875, 5.65], [3.637, 9.749, 5.65], [2.436, 2.437, 5.5], [2.436, 7.311, 5.5], [2.436, 12.185, 5.5], [4.874, 2.437, 6.526], [4.874, 7.311, 6.526], [4.874, 12.185, 6.526], [2.437, 3.648, 7.917], [2.437, 8.522, 7.917], [2.437, 13.396, 7.917], [2.437, 1.226, 7.917], [2.437, 6.1, 7.917], [2.437, 10.974, 7.917], [4.874, -0.0, 7.918], [4.874, 4.874, 7.918], [4.874, 9.748, 7.918], [0.0, 2.437, 9.074], [0.0, 7.311, 9.074], [0.0, 12.185, 9.074], [1.214, -0.004, 10.276], [1.201, 4.886, 10.338], [1.232, 9.734, 10.325], [3.656, -0.008, 10.277], [3.63, 4.894, 10.35], [3.669, 9.737, 10.318], [2.43, 2.439, 10.29], [2.436, 7.3, 10.417], [2.447, 12.179, 10.287], [4.856, 2.377, 11.57], [4.87, 7.306, 11.808], [4.898, 12.218, 11.584], [2.39, 3.595, 12.67], [2.488, 8.561, 12.779], [2.45, 13.418, 12.63], [2.422, 1.182, 12.637], [2.352, 6.047, 12.889], [2.491, 11.011, 12.658], [4.876, -0.039, 12.718], [4.842, 4.719, 12.727], [4.927, 9.894, 12.724], [-0.055, 2.18, 14.149], [-0.36, 6.396, 14.626], [0.059, 12.354, 14.246], [3.726, 10.214, 14.874], [5.127, 8.424, 14.448], [1.448, 10.27, 14.892], [2.524, 8.066, 15.077], [2.339, 5.762, 16.272], [3.602, 4.238, 14.783], [3.601, 0.001, 14.783], [4.644, 5.278, 16.828], [1.233, 4.415, 14.818], [2.315, 2.217, 14.968], [1.265, 14.576, 14.801], [2.524, 12.423, 14.923], [3.877, 11.761, 16.698], [5.03, 9.639, 16.792], [1.309, 11.758, 16.723], [2.603, 9.659, 16.838], [3.693, 7.501, 16.91], [5.121, 3.156, 16.483], [6.177, 1.234, 16.815], [1.093, 7.467, 16.794], [2.715, 3.577, 16.839], [3.713, 1.334, 16.733], [2.468, -0.768, 16.742], [0.005, -0.713, 16.693], [4.059, 10.546, 18.638], [4.871, 8.109, 18.638], [1.622, 10.546, 18.638], [2.434, 8.109, 18.638], [3.246, 5.672, 18.638], [4.059, 3.235, 18.638], [4.871, 0.798, 18.638], [5.683, 5.672, 18.638], [1.622, 3.235, 18.638], [2.434, 0.798, 18.638], [3.246, 12.983, 18.638], [5.683, 12.983, 18.638], [4.871, 11.764, 20.657], [5.683, 9.327, 20.657], [2.434, 11.764, 20.657], [3.246, 9.327, 20.657], [4.059, 6.89, 20.657], [4.871, 4.453, 20.657], [5.683, 2.016, 20.657], [1.622, 6.89, 20.657], [2.434, 4.453, 20.657], [3.246, 2.016, 20.657], [4.059, -0.421, 20.657], [1.622, -0.421, 20.657]]}, "structure_relaxed_by_DFT": {"cell_angstrom": [[4.874, 0.0, 0.0], [0.0, 14.622, 0.0], [0.0, 0.0, 26.157]], "elements": ["Mo", "Mo", "Mo", "Mo", "Mo", "Mo", "Si", "Si", "Si", "Mo", "Mo", "Mo", "Mo", "Mo", "Mo", "Mo", "Mo", "Mo", "Si", "Si", "Si", "Mo", "Mo", "Mo", "Mo", "Mo", "Mo", "Mo", "Mo", "Mo", "Si", "Si", "Si", "Mo", "Mo", "Mo", "Mo", "Mo", "Mo", "Mo", "Mo", "Mo", "Si", "Si", "Si", "Mo", "Mo", "Mo", "Fe", "Fe", "Fe", "Fe", "Fe", "Fe", "Fe", "Fe", "Fe", "Fe", "Fe", "Fe", "Fe", "Fe", "Fe", "Fe", "Fe", "Fe", "Fe", "Fe", "Fe", "Fe", "Fe", "Fe", "Fe", "Fe", "Fe", "Fe", "Fe", "Fe", "Fe", "Fe", "Fe", "Fe", "Fe", "Fe", "Fe", "Fe", "Fe", "Fe", "Fe", "Fe", "Fe", "Fe", "Fe", "Fe", "Fe", "Fe"], "positions_angstrom": [[1.236, 14.621, 5.65], [1.236, 4.873, 5.65], [1.236, 9.747, 5.65], [3.637, 0.001, 5.65], [3.637, 4.875, 5.65], [3.637, 9.749, 5.65], [2.436, 2.437, 5.5], [2.436, 7.311, 5.5], [2.436, 12.185, 5.5], [4.874, 2.437, 6.526], [4.874, 7.311, 6.526], [4.874, 12.185, 6.526], [2.437, 3.648, 7.917], [2.437, 8.522, 7.917], [2.437, 13.396, 7.917], [2.437, 1.226, 7.917], [2.437, 6.1, 7.917], [2.437, 10.974, 7.917], [4.874, -0.0, 7.918], [4.874, 4.874, 7.918], [4.874, 9.748, 7.918], [0.0, 2.437, 9.074], [0.0, 7.311, 9.074], [0.0, 12.185, 9.074], [1.214, -0.015, 10.312], [1.212, 4.886, 10.369], [1.225, 9.748, 10.324], [3.655, -0.015, 10.311], [3.655, 4.886, 10.37], [3.661, 9.749, 10.324], [2.433, 2.427, 10.28], [2.439, 7.291, 10.395], [2.438, 12.182, 10.308], [4.864, 2.395, 11.503], [4.879, 7.333, 11.677], [4.876, 12.215, 11.593], [2.422, 3.577, 12.653], [2.451, 8.576, 12.75], [2.432, 13.397, 12.731], [2.427, 1.172, 12.668], [2.434, 6.083, 12.976], [2.449, 11.009, 12.72], [4.869, -0.092, 12.743], [4.868, 4.861, 12.782], [4.886, 9.918, 12.68], [-0.028, 2.164, 13.873], [0.004, 6.276, 15.242], [-0.002, 12.254, 14.138], [3.693, 10.03, 14.956], [4.911, 8.095, 14.031], [1.296, 10.026, 14.943], [2.462, 7.8, 15.269], [2.436, 5.566, 16.071], [3.621, 4.156, 14.833], [3.623, -0.057, 14.995], [4.778, 4.62, 17.217], [1.197, 4.148, 14.858], [2.379, 2.082, 15.202], [1.201, 14.545, 15.028], [2.43, 12.293, 15.199], [3.408, 11.195, 17.21], [4.879, 8.848, 16.79], [0.942, 11.186, 17.136], [2.434, 9.014, 17.314], [3.699, 6.799, 17.483], [4.766, 2.588, 16.246], [5.882, 1.028, 17.358], [1.242, 6.786, 17.5], [2.409, 3.488, 17.227], [3.386, 1.093, 17.35], [2.101, -1.151, 17.305], [-0.344, -1.182, 17.096], [4.025, 10.003, 19.364], [4.838, 7.566, 19.364], [1.588, 10.003, 19.364], [2.4, 7.566, 19.364], [3.213, 5.129, 19.364], [4.025, 2.692, 19.364], [4.838, 0.254, 19.364], [5.65, 5.129, 19.364], [1.588, 2.692, 19.364], [2.4, 0.254, 19.364], [3.213, 12.44, 19.364], [5.65, 12.44, 19.364], [4.838, 11.221, 21.383], [5.65, 8.784, 21.383], [2.4, 11.221, 21.383], [3.213, 8.784, 21.383], [4.025, 6.347, 21.383], [4.838, 3.91, 21.383], [5.65, 1.473, 21.383], [1.588, 6.347, 21.383], [2.4, 3.91, 21.383], [3.213, 1.473, 21.383], [4.025, -0.964, 21.383], [1.588, -0.964, 21.383]]}, "notes_on_the_results": {"warnings": ["The first layer's atoms have moved sideways against one another by 1.4 Å in rms, so that layer has turned or rearranged under the rest of the film, and the results are for that structure. In PET-MAD this placing takes 6.25 J/m² to part, against a median of 5.42 for all 16.", "The ceramic's top, from which the height is taken, is at its highest Mo, and 1.40 Å above the bare face's. Of the atoms in its outer 1 Å, 3 of 4 Mo have risen by 0.26 to 1.40 Å and 3 of 3 Si have sunk by 0.13 to 0.23 Å. The rest have kept their heights within 0.1 Å.", "Relaxed from where they part, the two sides would give 4.39 J/m². The work to part is less, since a side lies lower when it's relaxed as it was first made.", "In every placing that PET-MAD tried, some atom left its layer, so this interface is not abrupt."]}, "run_times": ["search of a film's placings with PET-MAD (96 atoms): 140 s on 16 vCPUs (AMD EPYC).", "r²SCAN+rVV10 relaxation of a slab, 8 runs (48 to 96 atoms): 35 to 4,926 s each on 16 vCPUs (AMD EPYC, Intel Xeon)."]}